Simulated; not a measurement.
{"title": "Co-reactant's ligand exchange, on α-cristobalite SiO₂(101) with 4.9 single silanols per nm²: first SiH(NMe₂)₃ binds at O–H and loses NMe₂ as HNMe₂; and in this step H₂O replaces the grafted group's NMe₂ with OH, releasing HNMe₂", "sort": "co-reactant's ligand exchange", "process": "Steps of this sort occur in a co-reactant's half-cycle of atomic layer deposition. These molecules and this surface are one of many combinations that were calculated for comparison, and need not be a working process.", "equation": "O–SiH(NMe₂)₂* + H₂O → O–SiH(NMe₂)(OH)* + HNMe₂", "notation": "A star marks what is bound to the surface. The atoms before a grafted atom count the surface's hydrogens that its ligands have taken, and it may be bonded to more. NMe₂ is dimethylamido.", "surface": "α-cristobalite SiO₂(101) with 4.9 single silanols per nm², carrying the product of O–H* + SiH(NMe₂)₃ → O–SiH(NMe₂)₂* + HNMe₂. Its Si atom is bonded to one O of the face's own", "molecules": ["SiH(NMe₂)₃, tris(dimethylamino)silane (3DMAS)", "H₂O, water", "HNMe₂, dimethylamine"], "series": [{"series": "on several surfaces: first SiH(NMe₂)₃ binds at X–H and loses NMe₂ as HNMe₂; and in this step H₂O replaces the grafted group's NMe₂ with OH, releasing HNMe₂", "what_changes": "the surface", "here": "α-cristobalite SiO₂(101) with 4.9 single silanols per nm²"}, {"series": "on α-cristobalite SiO₂(101) with 4.9 single silanols per nm²: first SiHL₃ binds at O–H and loses L as HL; and in this step H₂O replaces the grafted group's L with OH, releasing HL", "what_changes": "the ligand L", "here": "NMe₂"}, {"series": "on α-cristobalite SiO₂(101) with 4.9 single silanols per nm²: first a precursor of Si binds at O–H and loses NMe₂ as HNMe₂; and in this step H₂O replaces the grafted group's NMe₂ with OH, releasing HNMe₂", "what_changes": "the rest of the precursor", "here": "SiH(NMe₂)₃"}, {"series": "on α-cristobalite SiO₂(101) with 4.9 single silanols per nm²: first SiH(NMe₂)₃ binds at O–H and loses NMe₂ as HNMe₂; and in this step H₂O replaces the grafted group's L with OH, releasing HL", "what_changes": "which ligand L reacts", "here": "NMe₂"}, {"series": "on α-cristobalite SiO₂(101) with 4.9 single silanols per nm²: first SiH(NMe₂)₃ binds at O–H and loses NMe₂ as HNMe₂; and in this step HY replaces the grafted group's NMe₂ with Y, releasing HNMe₂", "what_changes": "the molecule HY", "here": "H₂O"}, {"series": "on α-cristobalite SiO₂(101) with 4.9 single silanols per nm²: first SiH(NMe₂)₃ binds at O–H and loses NMe₂ as HNMe₂; and in this step H₂O replaces the grafted group's NMe₂ with OH, releasing HNMe₂, with or without a helper, whose own adsorption counts in energies from the gas", "what_changes": "the helping molecule", "here": "none"}, {"series": "on α-cristobalite SiO₂(101) with 4.9 single silanols per nm²: H₂O replaces one NMe₂ of grafted SiH(NMe₂)₃ after another", "what_changes": "the number of ligands already replaced", "here": 0}], "method": {"slab": "The slab was cut from the bulk crystal, with two sheets of tetrahedra. Its lowest layers are held at the bulk's places, and their cut bonds are capped with H. Its top was annealed with the learned potential PET-MAD-S 1.6, and r²SCAN+rVV10 then chose among several forms. The cell has r²SCAN+rVV10's own lattice constants. For this record DFT relaxed all but the 40 held atoms of the slab's 131 (Si₃₃C₄H₂₈N₂O₆₄), in a periodic cell of 12.86 by 12.86 Å at 99° (1.63 nm²) that is 25 Å high.", "dft": "Plane-wave PAW DFT in our DFT code, with a cutoff of 540 eV (around which the plane waves fade out), the Γ point alone, Gaussian smearing of 0.01 eV and a dipole correction. Each gas is one molecule in a box, at the same cutoff. Structures were converged on r²SCAN+rVV10's own forces, to 0.03 eV/Å unless a doubt says otherwise, by our optimiser, in which a learned potential only chooses the next point. Each energy is then a single point with a search for lower electronic states, magnetic ones included. The values in HSE06-D3(BJ), rev-vdW-DF2, RPBE and ωB97M-V are such single points on r²SCAN+rVV10's structures, and not those methods' own minima or saddles. RPBE has no dispersion term, so can put a state that dispersion binds, as it does a large adsorbed molecule, far too high.", "search": "Paths were searched with the potential PET-MAD (PET-MAD-S 1.6, learned from r²SCAN without spin), with D3(BJ) added. From 6 choices of reacting atoms it relaxed 203 poses with the bonds half made, tried to climb from 26 of them to saddles, and drove the bonds from 20 other starts, and found 34 paths, repeats included. The choices were of these sorts: at the grafted Si, with the molecule's hydrogen going straight to the NMe₂; at the grafted Si, with the molecule's proton passed on by an OH bonded to one Si. A second learned potential made 140 further searches for saddles and relaxed 200 poses of the adsorbed gas. 5 of the lowest paths were then tried in DFT. The record gives one that runs downhill from the gas if there is one, and otherwise the lowest, preferring those without side reactions. Each saddle has a negative curvature in DFT, and was followed down on both sides. A lower path, or another reaction altogether, may exist. Any barrier between the gas and the path's start wasn't searched for in DFT.", "clusters": "A value “on a cluster” is the slab's in ωB97M-V, plus the named method's less ωB97M-V's on C4H24N2O4Si3, which is cut from each structure around the reacting atoms, with H on its 7 cut bonds. A gas is its own cluster. Those runs are our DFT code's, all-electron and scalar-relativistic, with the functionals in x2c-TZVPPall with added diffuse functions, and with no counterpoise correction. CCSD(T) is on restricted Hartree–Fock orbitals, with a frozen core and frozen natural orbitals, in x2c-TZVPPall, and MP2 adds the step to x2c-QZVPPall with diffuse functions, without extrapolating. Whatever the cluster leaves out, such as most of a molecule's binding by dispersion, stays the hybrid's. As a test of the cut, the change from r²SCAN+rVV10 to ωB97M-V in the barrier differs by 0.10 eV between cluster and slab, or 12% of that value.", "zero_point_terms": "They are harmonic, from the vibrations of 21 atoms at and around the reacting bonds, with all the others held. Each is for r²SCAN+rVV10's own states, and needn't suit a method whose value is between others.", "warnings": "The optimiser's points go through the program's interface for dynamics, which can warn of a trajectory's energy whenever the search jumps to an unrelated structure. A real change of electronic state at a given structure shows against its single point, and is then listed as a doubt."}, "known_errors": ["This sort of step missed our check against measurements. Against 4 measured apparent activation energies, of silanes with silica's OH and of water with Al–CH₃, with zero-point terms added, r²SCAN+rVV10 was off by 0.27 eV on average (31% of their mean size), and too low in 2. On the same structures the error was 0.26 eV (30%) in HSE06-D3(BJ), 0.28 eV (33%) in rev-vdW-DF2, 0.48 eV (56%) in RPBE. Of 5 differences over 0.3 eV between those cases, r²SCAN+rVV10 had the right sign in 3, and was off by 0.45 eV (55%) on average. One reference was measured in supercritical CO₂, and one is our slope through two measured rates. No barrier of a metal precursor, or on a nitride, was checked. As a rough test of energies, one molecule's ligand exchanges in r²SCAN+rVV10 released this share of a whole cycle's measured heat, which includes the film's condensation: 72% for Al₂O₃.", "In 97 random steps of this kind, searched with one potential, a second search with twice the tries found a path more than 0.1 eV lower, or one with no barrier, in 16, where barriers averaged 0.9 eV. Three slower ones hadn't ended, and neither search can find a mechanism that wasn't among its routes.", "On our structures, mostly of non-metals, VASP's single points repeated 133 of r²SCAN+rVV10's barriers to 0.008 eV on average (1% of their mean size), and 159 reaction energies to 0.012 eV (1%). A finer k-mesh moved such values by under 0.01 eV on average (under 1%), and by 0.17 eV at most.", "Energies are electronic ones, extrapolated to no smearing, with no zero-point, thermal or entropy terms and no spin–orbit coupling. They hold for this slab and coverage, and the slab's size wasn't varied for this case."], "doubts": ["Some of these results are doubtful; see the notes after them."], "reacting_bonds": {"site_and_mechanism": "at the grafted Si, with the molecule's proton passed on by an OH bonded to one Si", "bonds_to_form": ["Si112–O132", "H133–O97", "H108–N115"], "bonds_to_break": ["O132–H133", "O97–H108"], "bonds_free_to_break_or_stay": ["Si112–N115"]}, "outcome": "One saddle was found on the path.", "values": [{"quantity": "barrier", "definition": "The energy of the saddle less that of the adsorbed complex. The path itself starts 0.49 eV above the latter, and no barrier between those two was calculated.", "eV": {"r²SCAN+rVV10": 0.84, "CCSD(T) on a cluster": 0.97, "HSE06-D3(BJ)": 1.0, "rev-vdW-DF2": 0.88, "RPBE": 1.17, "ωB97M-V": 0.92}, "agreement": "The slab's 4 methods with dispersion span 0.16 eV, or 19% of r²SCAN+rVV10's value.", "zero_point_term_to_add_eV": {"r²SCAN+rVV10": -0.04}}, {"quantity": "saddle's energy from the gas", "definition": "The energy of the saddle less that of the reactants apart. It's negative where the saddle lies below the gas's level.", "eV": {"r²SCAN+rVV10": 0.04, "CCSD(T) on a cluster": 0.26, "HSE06-D3(BJ)": 0.26, "rev-vdW-DF2": 0.17, "RPBE": 1.01, "ωB97M-V": 0.22}, "agreement": "The slab's 4 methods with dispersion agree on the sign, and span 0.22 eV. RPBE, without dispersion, has the same sign as r²SCAN+rVV10.", "zero_point_term_to_add_eV": {"r²SCAN+rVV10": 0.09}}, {"quantity": "reverse barrier, with further reactions", "definition": "The energy of the saddle less that of the path's end. It isn't that of the equation as written, since other bonds have changed too (in the path's end, H101–N124 formed).", "eV": {"r²SCAN+rVV10": 0.48, "CCSD(T) on a cluster": 0.59, "HSE06-D3(BJ)": 0.49, "rev-vdW-DF2": 0.48, "RPBE": 0.55, "ωB97M-V": 0.56}, "agreement": "The slab's 4 methods with dispersion span 0.08 eV, or 17% of r²SCAN+rVV10's value.", "zero_point_term_to_add_eV": {"r²SCAN+rVV10": -0.15}}, {"quantity": "adsorption energy", "definition": "The energy of the adsorbed complex less that of the reactants apart. It's negative where the gas binds, before it reacts. Only places near the reacting sites were searched.", "eV": {"r²SCAN+rVV10": -0.8, "CCSD(T) on a cluster": -0.71, "HSE06-D3(BJ)": -0.74, "rev-vdW-DF2": -0.71, "RPBE": -0.16, "ωB97M-V": -0.7}, "agreement": "The slab's 4 methods with dispersion agree on the sign, and span 0.10 eV, or 13% of r²SCAN+rVV10's value. RPBE, without dispersion, has the same sign as r²SCAN+rVV10.", "zero_point_term_to_add_eV": {"r²SCAN+rVV10": 0.14}}, {"quantity": "reaction energy", "definition": "The energy of the products apart less that of the reactants apart. It's negative where the step releases energy. The surface after was relaxed from this path's end, and may not be in its lowest form.", "eV": {"r²SCAN+rVV10": -0.43, "CCSD(T) on a cluster": -0.38, "HSE06-D3(BJ)": -0.38, "rev-vdW-DF2": -0.35, "RPBE": -0.69, "ωB97M-V": -0.39}, "agreement": "The slab's 4 methods with dispersion agree on the sign, and span 0.08 eV, or 19% of r²SCAN+rVV10's value. RPBE, without dispersion, has the same sign as r²SCAN+rVV10.", "zero_point_term_to_add_eV": {"r²SCAN+rVV10": 0.08}}, {"quantity": "reaction energy to the lowest product found", "definition": "The same equation's energy, to the lowest product of a separate search over sites and conformers, which a learned potential proposed and DFT relaxed. No path to that product was calculated. This case's series take this value. Its route or site, before it relaxed: at the grafted Si, with the molecule's hydrogen going straight to the NMe₂. In it Si112 is bonded to H113, O104, O132 and N124; O132 is bonded to H134 and Si112.", "eV": {"r²SCAN+rVV10": -0.52, "HSE06-D3(BJ)": -0.47, "rev-vdW-DF2": -0.42, "RPBE": -0.77, "ωB97M-V": -0.5}, "agreement": "The slab's 4 methods with dispersion agree on the sign, and span 0.10 eV, or 19% of r²SCAN+rVV10's value. RPBE, without dispersion, has the same sign as r²SCAN+rVV10."}, {"quantity": "reaction energy before anything leaves, with further reactions", "definition": "The energy of the path's end less that of the reactants apart. It isn't that of the equation as written, since other bonds have changed too (in the path's end, H101–N124 formed).", "eV": {"r²SCAN+rVV10": -0.44, "CCSD(T) on a cluster": -0.34, "HSE06-D3(BJ)": -0.24, "rev-vdW-DF2": -0.32, "RPBE": 0.46, "ωB97M-V": -0.35}, "agreement": "The slab's 4 methods with dispersion agree on the sign, and span 0.20 eV, or 45% of r²SCAN+rVV10's value. RPBE, without dispersion, has the opposite sign to r²SCAN+rVV10.", "zero_point_term_to_add_eV": {"r²SCAN+rVV10": 0.25}}, {"quantity": "desorption energy of what leaves, with further reactions", "definition": "The energy of the products apart less that of the path's end. It includes the surface's relaxation afterwards, and no barrier to it was searched for. It isn't that of the equation as written, since other bonds have changed too (in the path's end, H101–N124 formed).", "eV": {"r²SCAN+rVV10": 0.0, "CCSD(T) on a cluster": -0.04, "HSE06-D3(BJ)": -0.15, "rev-vdW-DF2": -0.03, "RPBE": -1.15, "ωB97M-V": -0.05}, "agreement": "The slab's 4 methods with dispersion span 0.15 eV.", "zero_point_term_to_add_eV": {"r²SCAN+rVV10": -0.17}}], "rate_constants": {"about": "log₁₀ of rates in s⁻¹ over one saddle at one site, by harmonic transition-state theory. Each takes its method's energies, and r²SCAN+rVV10's quantum vibrations of the atoms that the zero-point terms cover, with those under 50 cm⁻¹ raised to that. The spread is that of the methods with dispersion. It isn't the whole error, since tunnelling, other paths, anharmonic motion and the other atoms' entropy are left out. None is given where a barrier is too low for the theory, or from a molecule that the method binds by under 3kT. They haven't been checked against measurements, and aren't rates of growth or etching.", "tables": [{"of": "From the gas over the saddle. It's for a free site and an ideal gas at 1 Torr, and holds while adsorbed molecules mostly desorb again. None is given where they would mostly fill the site.", "rates": [{"celsius": 100, "log10_per_second": {"r²SCAN+rVV10": -0.2, "CCSD(T) on a cluster": -3.2, "HSE06-D3(BJ)": -3.1, "rev-vdW-DF2": -1.9, "RPBE": -13.3, "ωB97M-V": -2.6}, "spread_in_decades": 3.0}, {"celsius": 200, "log10_per_second": {"r²SCAN+rVV10": 0.0, "CCSD(T) on a cluster": -2.3, "HSE06-D3(BJ)": -2.3, "rev-vdW-DF2": -1.4, "RPBE": -10.3, "ωB97M-V": -1.9}, "spread_in_decades": 2.3}, {"celsius": 300, "log10_per_second": {"r²SCAN+rVV10": 0.2, "CCSD(T) on a cluster": -1.8, "HSE06-D3(BJ)": -1.8, "rev-vdW-DF2": -1.0, "RPBE": -8.4, "ωB97M-V": -1.5}, "spread_in_decades": 2.0}, {"celsius": 400, "log10_per_second": {"r²SCAN+rVV10": 0.3, "CCSD(T) on a cluster": -1.4, "HSE06-D3(BJ)": -1.4, "rev-vdW-DF2": -0.7, "RPBE": -7.0, "ωB97M-V": -1.1}, "spread_in_decades": 1.7}]}, {"of": "From the adsorbed complex over the saddle. The molecule can desorb instead, so this doesn't rank gases by how readily they react.", "rates": [{"celsius": 100, "log10_per_second": {"r²SCAN+rVV10": 1.4, "CCSD(T) on a cluster": -0.4, "HSE06-D3(BJ)": -0.7, "rev-vdW-DF2": 0.8, "RPBE": null, "ωB97M-V": 0.3}, "spread_in_decades": 2.1}, {"celsius": 200, "log10_per_second": {"r²SCAN+rVV10": 3.6, "CCSD(T) on a cluster": 2.2, "HSE06-D3(BJ)": 1.9, "rev-vdW-DF2": 3.2, "RPBE": null, "ωB97M-V": 2.8}, "spread_in_decades": 1.7}, {"celsius": 300, "log10_per_second": {"r²SCAN+rVV10": 5.0, "CCSD(T) on a cluster": 3.9, "HSE06-D3(BJ)": 3.7, "rev-vdW-DF2": 4.7, "RPBE": null, "ωB97M-V": 4.3}, "spread_in_decades": 1.3}, {"celsius": 400, "log10_per_second": {"r²SCAN+rVV10": 6.0, "CCSD(T) on a cluster": 5.0, "HSE06-D3(BJ)": 4.9, "rev-vdW-DF2": 5.7, "RPBE": null, "ωB97M-V": 5.4}, "spread_in_decades": 1.1}]}]}, "states": {"about": "All of these are r²SCAN+rVV10's, unless a key names another method. An atom's number is its place in the cell, and a bonded neighbour is any atom within about 1.3 times the sum of the covalent radii, which at a saddle can be a mere contact. Energies count from the surface before the step, with any arriving gas far away. An imaginary wavenumber is from DFT's curvature along a direction that the optimiser's model gave, so its size is a lower limit. Stiff vibrations are the harmonic ones above 1300 cm⁻¹, of the atoms around the reacting bonds alone. A slab's gap and edges are those of the whole thin slab at its k-points, surface states and underside included, so they aren't the material's own. Where a molecule has no bound empty level, its LUMO is a state of its box. The dipole is the whole cell's, and is positive where its positive end is on top.", "in_order": [{"state": "the surface before the step", "is": "a minimum", "lengths_Å": {"H108–N115": 4.63, "O97–H108": 0.97, "Si112–N115": 1.76}, "bonded_neighbours_Å": {"O97": "H108 0.97, Si73 1.62", "H108": "O97 0.97", "Si112": "H113 1.48, O104 1.63, N124 1.69, N115 1.76", "N115": "C116 1.47, C114 1.47, Si112 1.76"}, "bader_charges_e": {"O97": -1.46, "H108": 0.62, "Si112": 3.16, "N115": -1.49}, "gap_eV": {"r²SCAN+rVV10": 4.43, "HSE06-D3(BJ)": 5.27}, "band_edges_from_the_vacuum_eV": {"r²SCAN+rVV10": {"highest_filled": -5.44, "lowest_empty": -1.01}, "HSE06-D3(BJ)": {"highest_filled": -6.13, "lowest_empty": -0.86}}, "dipole_e_Å": 0.44}, {"state": "the arriving gas", "is": "a molecule of H₂O", "lengths_Å": {"O132–H133": 0.96}, "stiff_vibrations_per_cm": [1642, 3811, 3913], "bonded_neighbours_Å": {"O132": "H133 0.96, H134 0.96", "H133": "O132 0.96"}, "bader_charges_e": {"O132": -1.13, "H133": 0.57}, "homo_lumo_gap_eV": {"r²SCAN+rVV10": 7.22, "HSE06-D3(BJ)": 7.97}}, {"state": "the adsorbed complex", "is": "a minimum off the path, the lowest that was found with the gas whole, which may lie at another site", "energy_eV": -0.8, "lengths_Å": {"O132–H133": 0.98, "O132–H103": 1.65, "H133–O105": 1.76}, "bonded_neighbours_Å": {"H103": "O100 1.00", "O105": "H109 1.00, Si82 1.62", "O132": "H134 0.97, H133 0.98", "H133": "O132 0.98"}, "bader_charges_e": {"H103": 0.66, "O105": -1.49, "O132": -1.22, "H133": 0.62, "sum over the atoms from the gas": 0.01}, "gap_eV": {"r²SCAN+rVV10": 5.36, "HSE06-D3(BJ)": 6.2}, "dipole_e_Å": 0.46}, {"state": "the path's start", "is": "a minimum", "energy_eV": -0.31, "lengths_Å": {"Si112–O132": 3.11, "H133–O97": 3.52, "H108–N115": 1.82, "O132–H133": 0.97, "O97–H108": 0.99, "Si112–N115": 1.72}}, {"state": "the saddle", "is": "a saddle", "energy_eV": 0.04, "lengths_Å": {"Si112–O132": 2.09, "H133–O97": 1.59, "H108–N115": 1.17, "O132–H133": 1.01, "O97–H108": 1.32, "Si112–N115": 1.85}, "angles_deg": {"H133–O132–Si112": 108, "N115–Si112–O132": 79, "O132–H133–O97": 151, "H108–O97–H133": 75, "O97–H108–N115": 172, "Si112–N115–H108": 103}, "imaginary_wavenumber_per_cm": 93, "bonded_neighbours_Å": {"O97": "Si73 1.59", "H108": "N115 1.17", "Si112": "H113 1.48, O104 1.63, O132 2.09, N124 1.80, N115 1.85", "N115": "H108 1.17, C116 1.48, C114 1.49, Si112 1.85", "O132": "H134 0.96, H133 1.01, Si112 2.09", "H133": "O132 1.01"}, "bader_charges_e": {"O97": -1.55, "H108": 0.56, "Si112": 3.15, "N115": -1.42, "O132": -1.28, "H133": 0.66}, "gap_eV": {"r²SCAN+rVV10": 5.21, "HSE06-D3(BJ)": 6.0}, "dipole_e_Å": 0.71}, {"state": "the path's end", "is": "a minimum", "energy_eV": -0.44, "lengths_Å": {"Si112–O132": 1.72, "H133–O97": 0.98, "H108–N115": 1.04, "O132–H133": 1.86, "O97–H108": 1.71, "Si112–N115": 1.92}, "bonded_neighbours_Å": {"O97": "H133 0.98, Si73 1.63", "H108": "N115 1.04", "Si112": "H113 1.49, O104 1.63, O132 1.72, N115 1.92, N124 2.01", "N115": "H108 1.04, C114 1.49, C116 1.50, Si112 1.92", "O132": "H134 0.96, Si112 1.72", "H133": "O97 0.98"}, "bader_charges_e": {"O97": -1.48, "H108": 0.49, "Si112": 3.16, "N115": -1.32, "O132": -1.41, "H133": 0.65}, "gap_eV": {"r²SCAN+rVV10": 5.41, "HSE06-D3(BJ)": 6.2}, "dipole_e_Å": 1.05, "other_bonds_since_the_reactants": "H101–N124 formed, and O98–H101 parted"}, {"state": "the surface after the step", "is": "a minimum", "lengths_Å": {"Si112–O132": 1.64, "H133–O97": 0.98, "O132–H133": 1.67}, "stiff_vibrations_per_cm": [2248, 3352, 3458, 3696], "bonded_neighbours_Å": {"O97": "H133 0.98, Si73 1.60", "Si112": "H113 1.48, O104 1.61, O132 1.64, N124 1.73", "O132": "H134 0.97, Si112 1.64", "H133": "O97 0.98"}, "bader_charges_e": {"O97": -1.51, "Si112": 3.19, "O132": -1.46, "H133": 0.66}, "gap_eV": {"r²SCAN+rVV10": 5.02, "HSE06-D3(BJ)": 5.88}, "band_edges_from_the_vacuum_eV": {"r²SCAN+rVV10": {"highest_filled": -6.14, "lowest_empty": -1.12}, "HSE06-D3(BJ)": {"highest_filled": -6.84, "lowest_empty": -0.96}}, "dipole_e_Å": 0.34}, {"state": "the leaving gas", "is": "a molecule of C₂H₇N", "lengths_Å": {"H108–N115": 1.01}, "bonded_neighbours_Å": {"H108": "N115 1.01", "N115": "H108 1.01, C114 1.45, C116 1.45"}, "bader_charges_e": {"H108": 0.34, "N115": -1.03}, "homo_lumo_gap_eV": {"r²SCAN+rVV10": 5.15, "HSE06-D3(BJ)": 5.6}}]}, "structures": {"about": "Positions in Å of the reacting groups and the atoms that hold them, with the vacuum along +z. The slab is periodic in its plane, so two bonded atoms may be printed a cell apart. The minima and saddles are r²SCAN+rVV10's.", "the path's start": "Si73 4.99 7.45 12.42; O97 5.47 7.92 13.89; O104 4.89 11.57 14.20; H108 5.06 8.64 14.43; Si112 4.40 11.12 15.68; H113 5.32 11.61 16.72; C114 5.00 8.73 16.88; N115 4.21 9.41 15.84; C116 2.96 8.71 15.58; H117 5.23 7.71 16.55; H118 4.45 8.67 17.82; H119 5.94 9.26 17.04; H120 3.15 7.74 15.10; H121 2.32 9.29 14.92; H122 2.41 8.51 16.51; N124 2.85 11.93 15.88; O132 7.48 10.63 15.72; H133 7.99 9.92 15.31; H134 7.54 11.36 15.10", "the saddle": "Si73 4.95 7.46 12.46; O97 5.23 8.07 13.89; O104 4.83 11.52 14.18; H108 4.46 8.60 14.83; Si112 4.50 10.86 15.64; H113 5.23 11.32 16.85; C114 4.41 8.37 16.92; N115 3.91 9.11 15.72; C116 2.50 8.73 15.48; H117 4.30 7.31 16.73; H118 3.83 8.65 17.80; H119 5.46 8.60 17.08; H120 2.49 7.71 15.10; H121 2.04 9.38 14.75; H122 1.92 8.75 16.40; N124 2.94 11.71 15.91; O132 6.29 9.83 15.35; H133 6.15 9.13 14.63; H134 7.01 10.39 15.03", "the path's end": "Si73 4.88 7.42 12.43; O97 4.99 7.96 13.96; O104 4.83 11.62 14.19; H108 4.02 8.82 15.09; Si112 4.65 10.97 15.67; H113 5.09 11.61 16.93; C114 3.96 8.63 17.10; N115 3.59 9.37 15.86; C116 2.12 9.24 15.62; H117 3.54 7.62 17.04; H118 3.53 9.15 17.96; H119 5.04 8.58 17.19; H120 1.94 8.26 15.17; H121 1.76 10.02 14.96; H122 1.59 9.28 16.57; N124 3.02 12.14 15.87; O132 5.96 9.87 15.55; H133 5.72 8.52 14.29; H134 6.81 10.26 15.34"}, "notes_on_the_results": {"doubts": ["The path's start lies 0.49 eV above the adsorbed complex. No path up to it was converged, so a higher saddle may lie there. Or a much easier way may start from that complex.", "By the path's end, H101–N124 formed, and O98–H101 parted too. The equation doesn't show that, and the energies include it.", "At the path's end what is to leave is still bonded to an overfull atom (Si112–N115). No sound way on from there was found, so a higher saddle may follow."]}, "run_times": ["search for the lowest product with the learned potential PET-MAD and D3(BJ), 2 runs (134 to 141 atoms): 877 to 1,031 s each on 16 vCPUs (AMD EPYC).", "first guesses at the step's saddles with the learned potential PET-MAD and D3(BJ), 2 runs (134 to 141 atoms): 403 to 872 s each on 16 vCPUs (AMD EPYC, Intel Xeon).", "relaxations with a learned potential, and not DFT, 3 runs (124 to 134 atoms): 56 to 68 s each on one shared H100.", "checks of the proposed structures with the learned potential PET-MAD and D3(BJ), 3 runs (134 to 141 atoms): 68 to 387 s each on 8 vCPUs (AMD EPYC, Intel Xeon).", "r²SCAN+rVV10 relaxation in our DFT code, with the learned potential PET-MAD choosing the steps, 15 runs (112 to 134 atoms): 32 to 178 s each on 16 vCPUs (AMD EPYC, Intel Xeon).", "r²SCAN+rVV10 single point in our DFT code, with a search for lower electronic states, 18 runs (112 to 134 atoms): 43 to 107 s each on 16 vCPUs (AMD EPYC, Intel Xeon).", "r²SCAN+rVV10 relaxation of a molecule in our DFT code, with the learned potential PET-MAD choosing the steps, 4 runs (3 to 29 atoms): 12 to 43 s each on 8 vCPUs (AMD EPYC, Intel Xeon).", "r²SCAN+rVV10 single point of a molecule in our DFT code, with a search for lower electronic states, 4 runs (3 to 29 atoms): 15 to 45 s each on 8 vCPUs (AMD EPYC, Intel Xeon).", "search for the step's paths with the learned potential PET-MAD and D3(BJ) (134 atoms): 5,961 s on 16 vCPUs (AMD EPYC).", "searches for saddles and their ends with a learned potential, and not DFT, 3 runs (134 atoms): 13 to 287 s each on one shared H100.", "turning groups about their bonds, with no energies: 2 s on 4 vCPUs (AMD EPYC).", "r²SCAN+rVV10 search for saddles and their ends in our DFT code, with the learned potential PET-MAD choosing the steps, 2 runs (134 atoms): 851 to 5,002 s each on 16 vCPUs (AMD EPYC).", "rev-vdW-DF2 single point in our DFT code, with a search for lower electronic states, 2 runs (124 to 131 atoms): 39 to 59 s each on 16 vCPUs (AMD EPYC).", "RPBE single point in our DFT code, with a search for lower electronic states, 2 runs (124 to 131 atoms): 29 to 36 s each on 16 vCPUs (AMD EPYC).", "HSE06-D3(BJ) single point in our DFT code, with a search for lower electronic states, 2 runs (124 to 131 atoms): 14 to 19 s each on one H200.", "ωB97M-V single point in our DFT code, with a search for lower electronic states, 2 runs (124 to 131 atoms): 25 to 28 s each on one H200.", "rev-vdW-DF2 single point of a molecule in our DFT code, with a search for lower electronic states, 2 runs (3 to 10 atoms): 11 to 21 s each on 8 vCPUs (AMD EPYC, Intel Xeon).", "RPBE single point of a molecule in our DFT code, with a search for lower electronic states, 2 runs (3 to 10 atoms): 6 to 13 s each on 8 vCPUs (AMD EPYC, Intel Xeon).", "HSE06-D3(BJ) single point of a molecule in our DFT code, with a search for lower electronic states, 2 runs (3 to 10 atoms): 12 to 25 s each on 8 vCPUs (AMD EPYC, Intel Xeon).", "ωB97M-V single point of a molecule in our DFT code, with a search for lower electronic states, 2 runs (3 to 10 atoms): 34 to 77 s each on 8 vCPUs (AMD EPYC, Intel Xeon).", "rev-vdW-DF2 single points on 4 structures in our DFT code, with a search for lower electronic states (134 atoms): 218 s on 16 vCPUs (AMD EPYC).", "RPBE single points on 4 structures in our DFT code, with a search for lower electronic states (134 atoms): 169 s on 16 vCPUs (AMD EPYC).", "HSE06-D3(BJ) single points on 4 structures in our DFT code, with a search for lower electronic states (134 atoms): 57 s on one H200.", "ωB97M-V single points on 4 structures in our DFT code, with a search for lower electronic states (134 atoms): 103 s on one H200.", "r²SCAN+rVV10 force constants by finite differences in our DFT code, 5 runs (124 to 134 atoms): 1,271 to 2,301 s each on 16 vCPUs (Intel Xeon).", "r²SCAN+rVV10 force constants by finite differences in our DFT code, 2 runs (3 to 10 atoms): 35 to 244 s each on 8 vCPUs (AMD EPYC).", "single points of a molecule or a capped cluster in HSE06-D3(BJ), ωB97M-V, r²SCAN+rVV10, in a triple-zeta basis, in our DFT code, 7 runs (3 to 37 atoms): 4 to 57 s each on 8 vCPUs (AMD EPYC).", "CCSD(T) of a molecule or a capped cluster in a triple-zeta basis, with MP2 in a quadruple-zeta one, in our DFT code, 5 runs (27 to 37 atoms): 91 to 513 s each on 32 vCPUs (AMD EPYC).", "CCSD(T) of a molecule or a capped cluster in a triple-zeta basis, with MP2 in a quadruple-zeta one, in our DFT code, 2 runs (3 to 10 atoms): 4 to 17 s each on 8 vCPUs (AMD EPYC)."]}